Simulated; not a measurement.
{"formula": "Y2RuAuGa4", "space_group": "Amm2", "property": "Mössbauer parameters", "of": {"nucleus": "197Au"}, "method": {"name": "r²SCAN", "program": "dft", "known_error": "Those of linear gold(I) were 11 to 38% too small, and those of square-planar gold(III) up to 1.9 mm/s off, most of all where the measured one is near zero."}, "notes": ["Spin–orbit coupling is left out, which can move the gradients at and beside Au. In our tests it moved some heavy elements' by next to nothing, and Bi's in Bi₂Se₃ by over half.", "The line was fitted to shifts from −1.47 to +2.45 mm/s, so one outside that range may be further off."], "structure": {"cell": {"a": 6.734, "b": 4.332, "c": 10.24}, "sites": [["Y", "2a", 0, 0, 0], ["Y", "2b", 0.5, 0, 0.1647], ["Ru", "2a", 0, 0, 0.2857], ["Au", "2b", 0.5, 0, 0.8746], ["Ga", "4c", 0.1905, 0, 0.7106], ["Ga", "4c", 0.2985, 0, 0.4473]], "relaxed_in": "r²SCAN", "starting_structure": "a calculated one from the Open Quantum Materials Database"}, "values": {"sites": {"Au": {"isomer_shift_mm_per_s": null, "quadrupole_splitting_mm_per_s": 2.11, "Vzz_1e21_V_per_m2": 19.6, "asymmetry": 0.3, "Vzz_axis": "along a"}}}, "ground_state": {"method": "r²SCAN", "program": "dft", "energy_above_hull_meV_per_atom": 79, "magnetic_order": "none"}, "notes_on_the_results": {"notes": ["The parameters are for atoms at rest. Velocities are for the γ ray of 77.3 keV. The splitting has the sign of eQVzz, for the ground level's tabulated quadrupole moment Q of +547 mb (Stone, IAEA, INDC(NDS)-0833, 2021).", "At Au the isomer shift comes out as +4.58 mm/s.", "By Löwdin's projections in the DFT code, Au's d orbitals hold 9.49 electrons, and dxy + dx²−y² − (dxz + dyz)/2 − dz² is −0.01, with z along the axis of Vzz. These counts move charge from anions to cations, so they compare only between sites with like neighbours, and to about 0.03 electron. A positive imbalance makes Vzz more positive, but uneven p orbitals, which aren't counted, often outweigh it.", "The isomer shift is against a source in Pt, from the density at the nucleus by a straight line that is fitted to the measured shifts of 12 sites. It misses those by nearly a fifth of their range, so the shift isn't given as a value."]}, "run_times": {"this_property": ["r²SCAN single point with electric field gradients (8 atoms, 2,560 k-points): 1.7 min on 4 vCPUs (Intel Xeon).", "r²SCAN single point with electric field gradients on a coarser k-mesh as a check (8 atoms, 1,344 k-points): 78 s on 4 vCPUs (Intel Xeon).", "r²SCAN single point (8 atoms, 576 k-points): 43 s on 4 vCPUs (AMD EPYC).", "Together these used 15 vCPU-minutes."]}}